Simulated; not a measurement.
{"formula": "Pr2W2O9", "space_group": "P2_1/c", "property": "band gap", "method": {"name": "HSE06, without phonons or spin–orbit coupling, but for the values that name the coupling", "program": "our DFT code"}, "notes": ["Real 4f levels can lie within the gap, and absorb light below it.", "The remaining notes are on the crystal's structure and ground state.", "Pr is calculated as trivalent, with its 4f electrons held in the core, so their moment and levels are left out. Its PAW file is pslibrary's, regenerated with an added f projector that was set by agreement with VASP.", "Pr's filled 4f level can really lie above the anions' bands, and narrow the gap greatly. Pr₂O₃'s measured optical gap is 3.9 eV (quoted by Boust et al., arXiv:2110.00400), while in our test HSE06 gave 5.3 with Pr's 4f shell frozen.", "The ground state's values with spin–orbit coupling are our DFT code's without it, plus the changes that VASP finds in r²SCAN, since our DFT code can't add it with our PAW files that hold 4f electrons in the core."], "values": {"band_gap_eV": 4.79, "gap_type": "direct", "valence_top_at": "Γ", "conduction_bottom_at": "Γ", "least_direct_gap_eV": 4.79, "band_gap_with_spin_orbit_eV": 4.74, "least_direct_gap_with_spin_orbit_eV": 4.74}, "structure": {"cell": {"a": 7.684, "b": 9.951, "c": 9.308, "beta": 107.3}, "sites": [["Pr", "4e", 0.2196, 0.0454, 0.4263], ["Pr", "4e", 0.2722, 0.0531, 0.8462], ["W", "4e", 0.0748, 0.7258, 0.4645], ["W", "4e", 0.4279, 0.7479, 0.2626], ["O", "4e", 0.0075, 0.0975, 0.1749], ["O", "4e", 0.0528, 0.1064, 0.6063], ["O", "4e", 0.0873, 0.2106, 0.9275], ["O", "4e", 0.2386, 0.6354, 0.1417], ["O", "4e", 0.2397, 0.6912, 0.8604], ["O", "4e", 0.2693, 0.6235, 0.5778], ["O", "4e", 0.4023, 0.2193, 0.3372], ["O", "4e", 0.4586, 0.0906, 0.6584], ["O", "4e", 0.4889, 0.122, 0.0957]], "relaxed_in": "r²SCAN", "starting_structure": "a measured one from the Crystallography Open Database"}, "ground_state": {"method": "r²SCAN", "program": "our DFT code", "energy_above_hull_meV_per_atom": 0, "band_gap_eV": 3.72, "band_gap_with_spin_orbit_eV": 3.66, "magnetic_order_without_4f_moments": "none"}, "notes_on_the_results": {"notes": ["The gap with spin–orbit coupling is HSE06's, less the 0.05 eV that the coupling takes from the gap in VASP's r²SCAN on this structure. That is only an estimate. The least direct gap with it is estimated in the same way. The coupling can't be added in our DFT code, since our PAW files with 4f electrons in the core are only scalar-relativistic."], "on_the_method": {"known_error": "In our tests on 35 oxides of early transition metals to which it gave over 4 eV, HSE06's gap was always wider than the measured one, mostly an edge of absorption, by 1.0 eV on average."}}, "run_times": {"this_property": ["Our DFT code, HSE06 single point with band energies (52 atoms, 8 k-points, bands at 4 k-points): 5.2 min on 32 vCPUs (AMD EPYC)."]}}